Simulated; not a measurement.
{"layers_of": "Ru", "formula": "Ru", "series": "Only the coverage changes.", "face": "RuAl(100)", "about": "Part of a network of reactions for the thermal atomic layer deposition of RuAl on itself. The slab was cut from the crystal at rev-vdW-DF2's lattice (a = 2.993 Å), and is 8.8 Å thick, with its lowest 57% of atoms held and Al outermost. In rev-vdW-DF2 it had the lowest surface energy of 8 endings of 5 low-index faces that aren't polar, each in its smallest cell, at chemical potentials midway between those of the film's equilibria with its two neighbouring solids. In rev-vdW-DF2's tests of this slab with Cl, CO and an adatom, a finer k-mesh than the energies' moved an energy of adsorption by up to 0.02 eV (0.9%), a wider cell (where the site was the same) by 0.02 eV (0.9%), and more held layers by 0.02 eV (1.2%), where the percentages are of those energies' mean size.", "method": "Plane-wave PAW DFT in our DFT code. rev-vdW-DF2 made the structures and vibrations, from starts that learned potentials proposed, and r²SCAN+rVV10, optB88-vdW and RPBE are single points on those structures. optB88-vdW is close kin to rev-vdW-DF2, so their agreement shows little. RPBE has no dispersion, so it binds large fragments too weakly, to the slab and to each other. A star marks what is adsorbed. Energies are electronic, with no zero-point energy unless they say so. PET-MAD ran with D3 dispersion. The slab is Al48Ru36, with its lowest 48 atoms held, in a cell of 1.07 nm² by 25 Å, with a dipole correction. Its k-mesh is 2×2 shifted for structures and 3×3 for energies, which are extrapolated from a Gaussian smearing of 0.2 eV. Each energy had a search for lower electronic states. rev-vdW-DF2's also tested for a magnet, and the other methods have spin only where it found one. But r²SCAN+rVV10, which favours magnets, was tried with spin on this layer in any case. Each layer is the lowest that was found with every copy whole and touching the slab, and with no atom of the slab over about 1.8 Å from its site. It has to repeat with the cell, so an order that doesn't fit is missed. Copies may not come within bonding distance, of about 1.25 single bonds, except by metal, Si or B atoms, or as bare P. Nothing here tests a layer against breaking up, or against a compound of the film.", "known_errors": ["Against 9 binding energies of H, O and small molecules on Ru, Rh and Ir, derived from measurements, the mean absolute error was 0.33 eV (29% of the mean size) in rev-vdW-DF2, 0.49 (43%) in r²SCAN+rVV10, 0.33 (29%) in optB88-vdW and 0.29 (25%) in RPBE. In rev-vdW-DF2, all of them were too strong. RPBE's error is mostly that of NH₃ and two alkanes, which it binds too weakly or not at all. In rev-vdW-DF2, 7 differences between them of over 0.2 eV (0.61 on average) were 25% off, and 100% had the right sign. So rev-vdW-DF2 missed our pass mark (0.2 eV and 25%, with differences under 50% off and 85% right in sign). Trends between faces are barely tested. No measured case had a halogen, a precursor or a large ligand, or was on Mo or a compound.", "Against the 7 densest layers seen in vacuum on Ru and Rh, the mean absolute error was 0.10 of a layer (17% of the mean size) in rev-vdW-DF2, 0.14 (23%) in r²SCAN+rVV10, 0.10 (17%) in optB88-vdW and 0.08 (14%) in RPBE. Ours end where one more molecule binds by under 30 kT, partly at assumed temperatures, and Cl's and Br's were 56% and 31% too dense in rev-vdW-DF2, though slow sticking may limit the measured ones. Against 2 measured falls of binding with coverage on Ru, the mean absolute error was 0.18 eV (41% of the mean size) in rev-vdW-DF2, 0.15 (34%) in r²SCAN+rVV10, 0.18 (40%) in optB88-vdW and 0.07 (16%) in RPBE. So rev-vdW-DF2 met our pass mark (20% in the layers, and 0.2 eV and 50% in the falls). No measured case was of a large ligand, or on Mo or a compound.", "For 42 random fragments and faces, a search twice as long from another seed differed by 0.010 eV a copy on average over 216 counts (4% of their mean change with coverage), and 0.24 at worst, where no atom of the slab had moved by over 0.8 Å. Where one had, it was 0.037 eV a copy on average over 69 counts (11% of their mean change with coverage), and 0.23 at worst.", "In 54 random cases with no spin in the narrower cells, VASP's r²SCAN+rVV10 gave the changes in a copy's mean energy with coverage within 0.011 eV of this program's on average (2.4% of their mean size), and 0.05 eV at worst."], "search": "At each count the learned potential PET-MAD began 64 to 112 relaxations, of ordered and random arrangements and of changes to the lowest. Another learned potential also ranked the lowest, with short anneals. DFT relaxed up to 4 of each count, and a lower one may exist.", "reaction": "Ru(solid) → Ru*", "how_to_read": "A further copy's energy is the mean for those added since the row before. Structures have z from the clean slab's highest atom. Only the last listed copy vibrates, with everything else still, and it needn't be a typical one.", "clean_face_in_rev-vdW-DF2": {"sides_Å": [[10.79, 0.0], [-4.15, 9.96]], "repeats_of_its_smallest_cell": 12, "work_function_eV": 3.36, "highest_atoms_Å": "Ru 2.91 7.06 -1.26; Ru 5.40 5.40 -1.26; Ru 7.89 3.74 -1.26; Ru -1.25 6.23 -1.26; Ru 1.25 4.57 -1.26; Ru 3.74 2.91 -1.26; Ru 6.23 1.25 -1.26; Ru 4.57 9.55 -1.26; Ru -0.42 2.08 -1.26; Ru 2.08 0.42 -1.26; Ru 0.42 8.72 -1.26; Ru 7.06 7.89 -1.26; Al 2.49 9.13 0.00; Al 4.98 7.47 0.00; Al 7.47 5.81 0.00; Al -1.66 8.30 0.00; Al 0.83 6.64 0.00; Al 3.32 4.98 0.00; Al 5.81 3.32 0.00; Al 8.30 1.66 0.00; Al -0.83 4.15 0.00; Al 1.66 2.49 0.00; Al 4.15 0.83 0.00; Al 0.00 0.00 0.00"}, "layers": [{"copies": 1, "per_nm²": 0.9, "in_rev-vdW-DF2": {"copies_by_their_bonds": {"Ru to 4 Al and 1 Ru": 1}, "bonds_to_the_slab_Å": {"Ru–Al": "2.46", "Ru–Ru": "2.99"}, "mean_bader_charge_e": -1.99, "work_function_eV": 3.56, "largest_move_of_a_slab_atom_Å": 0.18, "the_last_copy's_wavenumbers_cm-1": "127 128 190", "structure_Å": "Ru -2.91 3.74 1.54"}}, {"copies": 4, "per_nm²": 3.7, "mean_of_all_copies_eV": {"rev-vdW-DF2": 1.25, "r²SCAN+rVV10": 1.33, "optB88-vdW": 1.15, "RPBE": 0.97}, "in_rev-vdW-DF2": {"copies_by_their_bonds": {"Ru to 4 Al and 1 Ru": 4}, "bonds_to_the_slab_Å": {"Ru–Al": "2.48 to 2.63", "Ru–Ru": "2.94"}, "to_the_nearest_other_copy_Å": "2.58", "contacts_of_bonding_length_between_copies": {"Ru–Ru": 4}, "mean_bader_charge_e": -1.2, "work_function_eV": 4.24, "largest_move_of_a_slab_atom_Å": 0.24, "the_last_copy's_wavenumbers_cm-1": "139 143 167", "structure_Å": "Ru 7.11 7.60 1.53; Ru 5.68 5.46 1.53; Ru 7.83 4.02 1.53; Ru -1.53 6.16 1.53"}}, {"copies": 6, "per_nm²": 5.6, "mean_of_all_copies_eV": {"rev-vdW-DF2": 1.16, "r²SCAN+rVV10": 1.26, "optB88-vdW": 1.07, "RPBE": 0.9}, "in_rev-vdW-DF2": {"copies_by_their_bonds": {"Ru to 4 Al and 1 Ru": 6}, "bonds_to_the_slab_Å": {"Ru–Al": "2.45 to 2.71", "Ru–Ru": "2.94 to 2.96"}, "to_the_nearest_other_copy_Å": "2.54 to 2.60", "contacts_of_bonding_length_between_copies": {"Ru–Ru": 7}, "mean_bader_charge_e": -1.09, "work_function_eV": 4.43, "largest_move_of_a_slab_atom_Å": 0.24, "the_last_copy's_wavenumbers_cm-1": "112 142 169", "structure_Å": "Ru -1.59 6.06 1.56; Ru 7.70 3.86 1.50; Ru 6.25 1.63 1.56; Ru 5.58 5.27 1.50; Ru 4.08 3.07 1.56; Ru 7.03 7.50 1.56"}}, {"copies": 8, "per_nm²": 7.4, "mean_of_all_copies_eV": {"rev-vdW-DF2": 1.08, "r²SCAN+rVV10": 1.11, "optB88-vdW": 1.0, "RPBE": 0.82}, "in_rev-vdW-DF2": {"copies_by_their_bonds": {"Ru to 4 Al and 1 Ru": 8}, "bonds_to_the_slab_Å": {"Ru–Al": "2.52 to 2.62", "Ru–Ru": "2.94"}, "to_the_nearest_other_copy_Å": "2.53 to 2.54", "contacts_of_bonding_length_between_copies": {"Ru–Ru": 12}, "mean_bader_charge_e": -1.05, "work_function_eV": 4.52, "largest_move_of_a_slab_atom_Å": 0.2, "the_last_copy's_wavenumbers_cm-1": "102 137 169", "structure_Å": "Ru 0.22 8.84 1.56; Ru -1.43 6.36 1.56; Ru 7.69 3.86 1.56; Ru 6.04 1.38 1.56; Ru 5.58 5.26 1.56; Ru 3.93 2.79 1.56; Ru 2.26 0.28 1.56; Ru 7.25 7.76 1.56"}}, {"copies": 10, "per_nm²": 9.3, "mean_of_all_copies_eV": {"rev-vdW-DF2": 0.98, "r²SCAN+rVV10": 1.05, "optB88-vdW": 0.91, "RPBE": 0.74}, "in_rev-vdW-DF2": {"copies_by_their_bonds": {"Ru to 4 Al and 1 Ru": 8, "Ru to 1 Al": 2}, "bonds_to_the_slab_Å": {"Ru–Al": "2.38 to 3.08", "Ru–Ru": "2.95 to 3.00"}, "to_the_nearest_other_copy_Å": "2.47 to 2.62", "contacts_of_bonding_length_between_copies": {"Ru–Ru": 19}, "mean_bader_charge_e": -0.76, "work_function_eV": 4.42, "largest_move_of_a_slab_atom_Å": 0.32, "the_last_copy_is_bonded": "Ru to 4 Al and 1 Ru", "the_last_copy's_wavenumbers_cm-1": "131 158 171", "structure_Å": "Ru 8.34 3.72 1.65; Ru 4.63 9.69 1.64; Ru 1.94 0.30 1.60; Ru 6.41 0.83 1.65; Ru 7.11 8.06 1.60; Ru -1.55 6.32 1.66; Ru -1.69 8.32 3.12; Ru 0.21 8.96 1.66; Ru -0.03 0.02 3.10; Ru -0.52 1.96 1.64"}}, {"copies": 12, "per_nm²": 11.2, "mean_of_all_copies_eV": {"rev-vdW-DF2": 0.9, "r²SCAN+rVV10": 0.96, "optB88-vdW": 0.83, "RPBE": 0.68}, "in_rev-vdW-DF2": {"copies_by_their_bonds": {"Ru to 4 Al and 1 Ru": 10, "Ru to 1 Al": 2}, "bonds_to_the_slab_Å": {"Ru–Al": "2.46 to 2.83", "Ru–Ru": "2.91 to 3.01"}, "to_the_nearest_other_copy_Å": "2.49 to 2.59", "contacts_of_bonding_length_between_copies": {"Ru–Ru": 20}, "mean_bader_charge_e": -0.8, "work_function_eV": 4.9, "largest_move_of_a_slab_atom_Å": 0.33, "the_last_copy_is_bonded": "Ru to 1 Al", "the_last_copy's_wavenumbers_cm-1": "154 166 181", "structure_Å": "Ru 8.16 3.90 1.61; Ru 6.18 0.93 1.61; Ru 5.68 5.33 1.62; Ru 3.91 2.67 1.62; Ru -0.66 2.07 1.60; Ru -1.53 6.24 1.63; Ru 4.47 9.77 1.60; Ru 0.30 8.97 1.63; Ru 6.89 7.54 1.63; Ru 2.33 0.70 1.64; Ru -1.92 8.47 2.82; Ru 6.77 9.87 2.66"}}, {"copies": 14, "per_nm²": 13.0, "mean_of_all_copies_eV": {"rev-vdW-DF2": 0.81, "r²SCAN+rVV10": 0.87, "optB88-vdW": 0.75, "RPBE": 0.62}, "in_rev-vdW-DF2": {"copies_by_their_bonds": {"Ru to 4 Al and 1 Ru": 10, "Ru to 1 Al": 4}, "bonds_to_the_slab_Å": {"Ru–Al": "2.51 to 2.83", "Ru–Ru": "2.95 to 3.00"}, "to_the_nearest_other_copy_Å": "2.48 to 2.52", "contacts_of_bonding_length_between_copies": {"Ru–Ru": 31}, "mean_bader_charge_e": -0.66, "work_function_eV": 5.0, "largest_move_of_a_slab_atom_Å": 0.31, "the_last_copy_is_bonded": "Ru to 1 Al", "the_last_copy's_wavenumbers_cm-1": "147 163 169", "structure_Å": "Ru 2.23 0.77 1.67; Ru -1.51 6.22 1.64; Ru 3.84 2.66 1.64; Ru 4.63 9.65 1.63; Ru -3.96 9.83 2.84; Ru 6.79 7.61 1.67; Ru 6.03 3.17 2.79; Ru 8.11 1.79 2.85; Ru -0.48 1.97 1.63; Ru 5.67 5.40 1.64; Ru 8.15 4.01 1.67; Ru 0.31 8.96 1.64; Ru 6.07 0.90 1.67; Ru -1.89 8.45 2.78"}}, {"copies": 16, "per_nm²": 14.9, "mean_of_all_copies_eV": {"rev-vdW-DF2": 0.72, "r²SCAN+rVV10": 0.77, "optB88-vdW": 0.66, "RPBE": 0.55}, "in_rev-vdW-DF2": {"copies_by_their_bonds": {"Ru to 4 Al and 1 Ru": 12, "Ru to 1 Al": 4}, "bonds_to_the_slab_Å": {"Ru–Al": "2.44 to 2.87", "Ru–Ru": "2.97 to 3.01"}, "to_the_nearest_other_copy_Å": "2.46 to 2.58", "contacts_of_bonding_length_between_copies": {"Ru–Ru": 36}, "mean_bader_charge_e": -0.66, "work_function_eV": 5.07, "largest_move_of_a_slab_atom_Å": 0.18, "the_last_copy_is_bonded": "Ru to 4 Al and 1 Ru", "the_last_copy's_wavenumbers_cm-1": "115 125 163", "structure_Å": "Ru 7.79 3.96 1.68; Ru 0.99 4.25 1.68; Ru 0.83 6.64 2.64; Ru 7.00 7.85 1.63; Ru 0.67 9.03 1.67; Ru 5.45 5.43 1.63; Ru -0.17 2.08 1.68; Ru 8.30 1.66 2.57; Ru 2.09 0.48 1.63; Ru 3.09 7.41 1.68; Ru 4.66 9.32 1.68; Ru 5.98 1.24 1.68; Ru -1.42 8.14 2.63; Ru -1.43 5.87 1.67; Ru 3.08 5.14 2.63; Ru 3.72 2.85 1.63"}}, {"copies": 20, "per_nm²": 18.6, "mean_of_all_copies_eV": {"rev-vdW-DF2": 0.6, "r²SCAN+rVV10": 0.62, "RPBE": 0.47}, "in_rev-vdW-DF2": {"copies_by_their_bonds": {"Ru to 4 Al and 1 Ru": 12, "Ru to 1 Al": 8}, "bonds_to_the_slab_Å": {"Ru–Al": "2.51 to 2.93", "Ru–Ru": "2.93 to 3.11"}, "to_the_nearest_other_copy_Å": "2.40 to 2.54", "contacts_of_bonding_length_between_copies": {"Ru–Ru": 55}, "mean_bader_charge_e": -0.49, "work_function_eV": 5.06, "moment_of_the_cell_μB": 0.7, "largest_move_of_a_slab_atom_Å": 0.26, "the_last_copy_is_bonded": "Ru to 1 Al", "the_last_copy's_wavenumbers_cm-1": "136 156 169", "structure_Å": "Ru -0.88 6.43 1.67; Ru 7.78 3.34 1.73; Ru 7.08 8.12 1.76; Ru -0.90 4.16 2.64; Ru -1.49 8.56 2.86; Ru 4.99 7.31 2.74; Ru 5.65 2.90 2.98; Ru 3.45 5.25 2.98; Ru 1.30 4.90 1.70; Ru 1.75 0.56 1.73; Ru 0.70 8.60 1.66; Ru -0.69 1.79 1.71; Ru 6.51 0.93 1.72; Ru 3.50 3.04 1.76; Ru 4.55 9.60 1.67; Ru 2.70 7.27 1.70; Ru 1.29 2.72 2.95; Ru 4.13 0.80 2.73; Ru 5.53 5.08 1.72; Ru 7.71 5.74 2.73"}}, {"per_nm²": 22.3, "mean_of_all_copies_eV": {"r²SCAN+rVV10": 0.55, "optB88-vdW": 0.52, "RPBE": 0.4}, "in_rev-vdW-DF2": {"copies_by_their_bonds": {"Ru to 4 Al and 1 Ru": 12, "Ru to 1 Al": 12}, "bonds_to_the_slab_Å": {"Ru–Al": "2.68 to 3.12", "Ru–Ru": "3.06"}, "to_the_nearest_other_copy_Å": "2.58", "contacts_of_bonding_length_between_copies": {"Ru–Ru": 96}, "mean_bader_charge_e": -0.37, "work_function_eV": 5.1, "moment_of_the_cell_μB": 11.41, "largest_move_of_a_slab_atom_Å": 0.11, "the_last_copy_is_bonded": "Ru to 1 Al", "the_last_copy's_wavenumbers_cm-1": "143 144 156", "structure_Å": "Ru 2.07 0.41 1.75; Ru 0.41 8.71 1.75; Ru -1.66 8.30 3.22; Ru 5.81 3.32 3.22; Ru 2.49 9.13 3.22; Ru 1.66 2.49 3.22; Ru 8.30 1.66 3.22; Ru 6.64 9.96 3.22; Ru 0.83 6.64 3.22; Ru 3.32 4.98 3.22; Ru 5.40 5.40 1.75; Ru 7.89 3.74 1.75; Ru 4.56 9.55 1.75; Ru 1.24 4.57 1.75; Ru 2.90 7.06 1.75; Ru -1.25 6.22 1.75; Ru -0.42 2.08 1.75; Ru 7.06 7.88 1.75; Ru 4.98 7.47 3.22; Ru -0.83 4.15 3.22; Ru 7.47 5.81 3.22; Ru 6.23 1.25 1.75; Ru 3.74 2.91 1.75; Ru 4.15 0.83 3.22"}}], "denser_layers": "With 25 copies PET-MAD's relaxations left no such layer: a copy rose out of contact with the slab (32 starts). DFT didn't try that count. So the last row is where the search ended, and a real layer may saturate before or after it.", "lower_structures": ["In rev-vdW-DF2, with 24 in the cell, a start in which a copy rose out of contact with the slab ended 0.42 eV a cell lower, so that layer is at best metastable."], "doubts": ["Some of these results are doubtful; see the notes after them."], "notes_on_the_results": {"doubts": ["The layer of 4 has a moment in r²SCAN+rVV10 that differs from rev-vdW-DF2's by over 2 μB, so that energy may include the slab's own magnetism.", "The layer of 6 has a moment in r²SCAN+rVV10 that differs from rev-vdW-DF2's by over 2 μB, so that energy may include the slab's own magnetism.", "The layer of 8 has a moment in r²SCAN+rVV10 that differs from rev-vdW-DF2's by over 2 μB, so that energy may include the slab's own magnetism.", "The layer of 10 has a moment in r²SCAN+rVV10 that differs from rev-vdW-DF2's by over 2 μB, so that energy may include the slab's own magnetism.", "The layer of 12 had the program's warning on its electronic state: changed order.", "The layer of 14 had the program's warning on its electronic state: changed order.", "The layer of 16 has a moment in r²SCAN+rVV10 that differs from rev-vdW-DF2's by over 2 μB, so that energy may include the slab's own magnetism.", "The layer of 24 has a moment in r²SCAN+rVV10 that differs from rev-vdW-DF2's by over 2 μB, so that energy may include the slab's own magnetism."]}, "run_times": ["a search for a fragment's layers with the learned potential PET-MAD (109 atoms): 1,472 s on 16 vCPUs (AMD EPYC).", "anneals by molecular dynamics, and relaxations with a learned potential, and not DFT, 10 runs (85 to 108 atoms): 86 to 135 s each on one shared H100.", "relaxations with a learned potential, and not DFT, 10 runs (85 to 108 atoms): 1 to 2 s each on one shared H100.", "rev-vdW-DF2 relaxation of a slab in our DFT code, 38 runs (84 to 108 atoms): 28 to 820 s each on 16 vCPUs (AMD EPYC, Intel Xeon).", "rev-vdW-DF2 single point on a slab in our DFT code, with a search for lower electronic states, 10 runs (84 to 100 atoms): 19 to 460 s each on 16 vCPUs (AMD EPYC).", "r²SCAN+rVV10 single point on a slab in our DFT code, with a search for lower electronic states, 17 runs (84 to 100 atoms): 89 to 4,976 s each on 16 vCPUs (AMD EPYC, Intel Xeon).", "optB88-vdW single point on a slab in our DFT code, with a search for lower electronic states, 9 runs (84 to 100 atoms): 38 to 60 s each on 16 vCPUs (AMD EPYC).", "RPBE single point on a slab in our DFT code, with a search for lower electronic states, 9 runs (84 to 100 atoms): 21 to 57 s each on 16 vCPUs (AMD EPYC).", "rev-vdW-DF2 force constants of an adsorbate by finite differences in our DFT code, 10 runs (85 to 108 atoms): 71 to 251 s each on 16 vCPUs (AMD EPYC, Intel Xeon).", "rev-vdW-DF2 single point on a slab in our DFT code, with a search for lower electronic states, 2 runs (104 to 108 atoms): 185 to 278 s each on 32 vCPUs (AMD EPYC).", "r²SCAN+rVV10 single point on a slab in our DFT code, with a search for lower electronic states, 2 runs (104 to 108 atoms): 342 to 1,279 s each on 32 vCPUs (AMD EPYC).", "optB88-vdW single point on a slab in our DFT code, with a search for lower electronic states, 2 runs (104 to 108 atoms): 231 to 385 s each on 32 vCPUs (AMD EPYC).", "RPBE single point on a slab in our DFT code, with a search for lower electronic states, 2 runs (104 to 108 atoms): 175 to 323 s each on 32 vCPUs (AMD EPYC)."]}